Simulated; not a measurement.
{"formula": "Pd2InSi", "space_group": "P2_1/c", "property": "electric field gradients and quadrupole couplings", "method": {"name": "r²SCAN", "program": "our DFT code", "known_error": "In our tests on 74 crystals, 83 quadrupole couplings of various elements lay typically 10% from the measured ones, and within 25% four times in five, though small ones can be far off."}, "notes": ["The gradients are for atoms at rest. Vzz is the tensor's principal value of largest size. A coupling is the size of eQVzz/h, for the isotope's tabulated quadrupole moment Q (Stone, IAEA, INDC(NDS)-0833, 2021). A site's number counts its element's sites in the structure's order.", "Spin–orbit coupling is left out, which can move the gradients at and beside In. In our tests it moved some heavy elements' by next to nothing, and Bi's in Bi₂Se₃ by over half."], "caution": "Some of these results are doubtful; see the notes after them.", "values": {"sites": {"Pd1": {"Vzz_1e21_V_per_m2": -3.11, "asymmetry": 0.79, "isotope": "105Pd", "quadrupole_coupling_size_MHz": 49.7, "highest_NQR_line_MHz": 13.6}, "Pd2": {"Vzz_1e21_V_per_m2": 4.89, "asymmetry": 0.77, "isotope": "105Pd", "quadrupole_coupling_size_MHz": 78.0, "highest_NQR_line_MHz": 21.4}, "In": {"Vzz_1e21_V_per_m2": -8.02, "asymmetry": 0.6, "Vzz_axis": "towards a neighbouring Pd", "isotope": "115In", "quadrupole_coupling_size_MHz": 150, "highest_NQR_line_MHz": 24.2}, "Si": {"Vzz_1e21_V_per_m2": 3.19, "asymmetry": 0.54}}}, "structure": {"cell": {"a": 7.246, "b": 6.442, "c": 5.746, "beta": 89.78}, "sites": [["Pd", "4e", 0.0915, 0.1967, 0.4931], ["Pd", "4e", 0.3113, 0.7038, 0.0155], ["In", "4e", 0.391, 0.1052, 0.2053], ["Si", "4e", 0.1135, 0.5491, 0.3184]], "relaxed_in": "r²SCAN", "starting_structure": "a guess, made by putting other elements into another crystal's structure, and relaxing or resizing it with learned potentials"}, "ground_state": {"method": "r²SCAN", "program": "our DFT code", "energy_above_hull_meV_per_atom": 0, "magnetic_order": "none"}, "notes_on_the_results": {"notes": ["By Löwdin's projections, In's p orbital along the axis of Vzz holds 0.75 electrons, and the two across it 0.64 each on average. These counts move charge from anions to cations, so they compare only between sites with like neighbours, and to about 0.03 electron. In our tests an imbalance of under 0.2 electron followed the gradient poorly.", "The gradient at Pd1 and Pd2 is what is left of large parts that cancel. In our repeats of gradients over 0.3 × 10²¹ V/m² that passed our other checks, our DFT code's and VASP's sizes differed by over a quarter at 3 of 36 sites of Pd and 12 of 55 of Pt.", "At Pd1, Pd2 and Si, a coarser mesh of k-points may change the gradient by up to a quarter, or by 0.04 × 10²¹ V/m² where it is small."]}, "run_times": {"this_property": ["Our DFT code, r²SCAN single point with electric field gradients, 2 runs (16 atoms): 16 s (336 k-points) and 30 s (672 k-points) on 16 vCPUs (AMD EPYC).", "Our DFT code, r²SCAN single point (16 atoms, 336 k-points): 27 s on 16 vCPUs (AMD EPYC).", "Together these used 19 vCPU-minutes."]}}